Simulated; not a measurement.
{"material": "amorphous SiO₂/largely crystalline HfO₂ with an oxide layer of 75% W and 25% Pb", "family": "dipole layers between amorphous silica and largely crystalline hafnia", "design": {"dopant": "Pb", "codopant": "W", "share": 75}, "added_cations_1e14_per_cm2": {"Pb": 1.81, "W": 5.44}, "method": "Learned potentials made this structure. NEP89 quenched the two films, and PET-MAD relaxed them, and then, with every mass set to 25 u, melted the middle of the stack at 5000 K, held it at 3200 K for 4.5 ps, cooled it to 1400 K in 9 ps and then to 100 K, and relaxed it. r²SCAN at 500 eV (PAW, Γ point, dipole correction) then relaxed it for up to 12 steps, towards 0.12 eV/Å. Atoms tagged 0 stayed where the potentials put them, and those tagged 2 moved as one body. The undoped stacks' and crystalline oxides' values were calculated beforehand in the DFT code, with the same PAW files. A threshold shift is the vacuum step of a blank, which is the same stack with a layer of HfO₂, less this stack's.", "check_against_measurements": "This method missed its check: for six elements, differences between mean shifts were 0.32 V off, where 0.25 was allowed and predicting no change gives 0.44. That supports a large change's direction, and not its size. The other quantities are unchecked. No measured shift was compared for Pb. No measured shift was compared for W.", "limits": "There is no silicon channel, gate metal or fixed charge, and the layer was put at the interface by hand. The potentials have no explicit long-range electrostatics. PET-MAD's energies favour large dipoles more than r²SCAN's do, so it probably exaggerates differences between layers. The slab's free faces can set its gap. The melt's height is fixed by an assumed volume for each oxide, which the added thickness mostly repeats.", "note": "This is one small glass. Its step scatters from glass to glass by 0.6 to 1.2 V, depending on the layer, so only the mean of many is a prediction. A state's shares are as the DFT code divides it among the atoms, and another division would give other shares.", "zero_of_the_shifts": "The blank only adds HfO₂ to HfO₂, which should shift nothing, yet its vacuum step lies 0.26 ± 0.05 V from that of the stack with no layer, for an unknown cause. So the zero of these shifts is unsure by about that much, and those from the blank were mostly more negative than the measured ones.", "threshold_shift_of_all_cells_V": {"mean": -0.523, "standard_error": 0.065, "cells": 128, "mean_from_the_stack_with_no_layer": -0.258}, "r2SCAN": {"vacuum_step_hafnia_less_silica_eV": -0.248, "slab_gap_eV": 2.382, "highest_filled_state_shares": {"Si": 0.0, "O": 0.96, "Hf": 0.04, "W": 0.0, "Pb": 0.0}, "lowest_empty_state_shares": {"Si": 0.03, "O": 0.39, "Hf": 0.0, "W": 0.58, "Pb": 0.0}, "threshold_shift_V": -1.617, "largest_force_left_eV_per_angstrom": 0.104, "dopants": {"Pb": {"effective_coordination_number": 2.67, "oxygen_bond_angstrom": 2.245, "share_of_its_oxygens_on_Si": 0.17, "share_of_its_oxygens_on_Hf": 0.33}, "W": {"effective_coordination_number": 4.54, "oxygen_bond_angstrom": 1.84, "share_of_its_oxygens_on_Si": 0.22, "share_of_its_oxygens_on_Hf": 0.52}}, "Si_O_Si_bridges": 43, "oxygens_on_one_Si": 10, "O_O_bonds": 0}, "structure_from_the_learned_potentials": {"cell_angstrom": [10.5, 10.5, 31.0], "elements": "Si O O O O Si O Si O O O O O O O O Si O O O O Si Si O Si Si Si Si O O O O O O O O O Si O O O Si Si O O O Si O Si Si Si Si O O Si O O O O O O O Si Si O O Si Si O Si O O O O O O O Hf O O O O O O Hf Hf Hf Hf Hf Hf Hf O O Hf Hf Hf Hf Hf Hf Hf Hf Hf Hf O O O O O Hf O O O Hf O O Hf O O O O O O O O O O O O O Hf O O Hf O O O O O Hf O O O O O O O O W O O W O O W O O Pb O O O O O W O O Pb W O O W O O", "tags": "0000011001100101111111111000100010000001101111100111010010010100111111102211121211121211122221211111122122122111212211122212221222112222111221121111111111111111111111111111", "positions_angstrom": [[9.438, 1.567, 7.605], [3.667, 6.087, 7.765], [10.252, 8.343, 5.985], [7.912, 2.169, 7.758], [0.241, 3.894, 8.886], [0.54, 7.508, 12.37], [6.459, 10.353, 11.211], [0.986, 3.529, 7.513], [6.335, 0.138, 7.52], [6.678, 5.159, 11.563], [6.546, 8.277, 13.037], [3.45, 8.221, 9.288], [4.907, 9.695, 5.628], [1.067, 2.017, 11.258], [9.073, 8.654, 8.484], [0.509, 3.596, 13.434], [10.173, 4.766, 12.717], [8.05, 8.24, 10.832], [0.168, 4.911, 11.19], [5.201, 3.254, 13.871], [2.101, 7.179, 12.374], [5.22, 5.639, 11.103], [6.025, 1.389, 10.989], [10.322, 6.293, 13.242], [9.827, 4.786, 9.815], [6.342, 1.71, 7.875], [2.511, 9.424, 8.698], [1.383, 8.343, 6.188], [0.217, 8.851, 13.216], [2.467, 2.821, 7.635], [5.47, 8.047, 7.568], [5.261, 2.635, 7.059], [7.062, 2.423, 11.737], [9.355, 0.16, 6.825], [1.267, 4.969, 6.839], [10.402, 2.577, 6.749], [9.43, 6.233, 9.225], [3.481, 10.419, 6.04], [10.253, 1.352, 8.999], [1.848, 10.385, 9.804], [5.344, 6.385, 9.686], [2.72, 5.62, 6.518], [1.113, 2.148, 17.4], [8.494, 3.932, 10.162], [5.928, 1.812, 9.443], [2.934, 9.963, 14.595], [1.022, 2.167, 12.892], [7.583, 8.795, 6.24], [6.082, 9.27, 6.704], [7.305, 9.176, 11.99], [3.3, 6.439, 13.144], [9.256, 7.759, 9.838], [2.229, 6.995, 5.754], [10.11, 10.414, 11.134], [9.071, 9.065, 6.896], [2.196, 9.582, 5.469], [0.102, 0.98, 13.495], [1.453, 8.596, 7.794], [3.56, 4.339, 5.852], [4.58, 6.624, 12.192], [3.37, 10.364, 7.68], [0.071, 7.763, 10.834], [4.518, 7.212, 8.577], [3.714, 2.834, 6.538], [2.028, 9.052, 16.953], [8.645, 4.227, 12.814], [9.965, 10.195, 12.729], [7.672, 3.903, 11.55], [5.003, 0.415, 16.042], [0.598, 0.816, 10.245], [2.579, 2.155, 13.364], [3.457, 1.497, 5.609], [0.296, 9.788, 23.504], [3.801, 2.014, 23.712], [1.213, 3.723, 17.191], [3.813, 2.004, 20.588], [2.482, 5.904, 21.557], [7.3, 0.541, 25.093], [5.655, 3.411, 21.858], [7.295, 9.787, 23.506], [7.598, 7.456, 20.132], [9.008, 8.81, 21.94], [4.98, 5.908, 21.086], [5.547, 6.948, 25.524], [1.904, 5.206, 18.319], [3.799, 0.54, 25.091], [7.324, 2.772, 20.795], [7.292, 9.465, 21.107], [3.588, 7.515, 20.904], [2.048, 8.379, 23.988], [9.048, 3.132, 24.008], [9.046, 4.506, 25.478], [2.049, 1.691, 25.528], [6.26, 9.751, 17.316], [5.548, 8.378, 23.988], [0.383, 9.438, 21.335], [8.936, 0.647, 18.373], [9.178, 6.272, 19.51], [6.936, 6.255, 21.575], [3.787, 4.12, 21.239], [0.162, 2.178, 20.668], [7.297, 5.798, 25.103], [3.797, 5.798, 25.102], [7.313, 9.807, 19.039], [9.047, 6.947, 25.524], [5.546, 9.752, 25.455], [7.458, 0.86, 17.005], [2.046, 4.506, 25.477], [5.549, 3.13, 24.009], [6.259, 3.118, 18.997], [3.48, 7.11, 14.612], [1.564, 0.741, 21.341], [0.297, 5.797, 25.101], [2.032, 8.374, 21.91], [3.796, 4.538, 23.523], [0.299, 0.541, 25.092], [6.964, 0.897, 21.106], [2.23, 1.402, 16.394], [5.777, 6.072, 15.21], [0.297, 4.539, 23.522], [5.547, 4.506, 25.477], [7.298, 4.54, 23.522], [8.359, 5.478, 17.804], [0.298, 2.016, 23.713], [9.051, 9.751, 25.456], [2.046, 6.947, 25.522], [1.696, 3.439, 21.753], [3.798, 7.262, 23.707], [0.297, 7.261, 23.705], [9.048, 8.377, 23.989], [5.53, 5.874, 17.794], [9.164, 3.022, 21.843], [2.05, 3.13, 24.008], [9.049, 1.69, 25.53], [7.297, 7.261, 23.706], [7.3, 2.016, 23.714], [8.959, 2.419, 19.354], [3.288, 4.382, 19.373], [0.612, 5.32, 21.7], [5.551, 1.69, 25.531], [2.049, 9.753, 25.457], [9.198, 5.999, 21.598], [9.748, 0.319, 20.34], [3.793, 9.786, 23.504], [10.215, 1.452, 17.038], [3.697, 0.289, 18.3], [3.993, 9.65, 20.638], [0.939, 8.384, 18.294], [4.539, 8.442, 16.819], [7.238, 8.584, 16.254], [4.464, 6.718, 16.178], [2.635, 7.226, 19.13], [7.495, 4.918, 20.079], [3.241, 10.382, 16.218], [1.586, 9.638, 19.524], [3.072, 4.817, 13.278], [7.748, 7.24, 14.617], [1.442, 1.836, 18.996], [4.591, 1.714, 11.703], [8.388, 10.031, 12.943], [4.351, 4.237, 11.132], [0.394, 6.674, 17.802], [3.052, 0.526, 19.997], [6.834, 3.753, 16.464], [0.301, 4.821, 19.774], [7.156, 1.977, 15.134], [6.772, 4.584, 18.032], [9.976, 9.319, 17.877], [0.021, 7.793, 20.014], [3.961, 3.208, 12.702], [3.175, 5.62, 16.729], [5.813, 8.18, 21.827]]}, "structure_after_r2SCAN": {"cell_angstrom": [10.5, 10.5, 31.0], "elements": "Si O O O O Si O Si O O O O O O O O Si O O O O Si Si O Si Si Si Si O O O O O O O O O Si O O O Si Si O O O Si O Si Si Si Si O O Si O O O O O O O Si Si O O Si Si O Si O O O O O O O Hf O O O O O O Hf Hf Hf Hf Hf Hf Hf O O Hf Hf Hf Hf Hf Hf Hf Hf Hf Hf O O O O O Hf O O O Hf O O Hf O O O O O O O O O O O O O Hf O O Hf O O O O O Hf O O O O O O O O W O O W O O W O O Pb O O O O O W O O Pb W O O W O O", "tags": "0000011001100101111111111000100010000001101111100111010010010100111111102211121211121211122221211111122122122111212211122212221222112222111221121111111111111111111111111111", "positions_angstrom": [[9.438, 1.567, 7.605], [3.667, 6.087, 7.765], [10.252, 8.343, 5.985], [7.912, 2.169, 7.758], [0.241, 3.894, 8.886], [0.488, 7.514, 12.378], [6.407, 10.343, 11.161], [0.986, 3.529, 7.513], [6.335, 0.138, 7.52], [6.652, 5.148, 11.562], [6.474, 8.264, 12.977], [3.45, 8.221, 9.288], [4.907, 9.695, 5.628], [1.049, 2.011, 11.262], [9.073, 8.654, 8.484], [0.487, 3.587, 13.435], [10.151, 4.752, 12.716], [8.006, 8.233, 10.802], [0.151, 4.892, 11.189], [5.151, 3.3, 13.782], [2.049, 7.201, 12.341], [5.192, 5.62, 11.087], [5.982, 1.384, 10.97], [10.269, 6.286, 13.226], [9.815, 4.78, 9.814], [6.342, 1.71, 7.875], [2.511, 9.424, 8.698], [1.383, 8.343, 6.188], [0.123, 8.843, 13.221], [2.467, 2.821, 7.635], [5.47, 8.047, 7.568], [5.261, 2.635, 7.059], [7.037, 2.406, 11.704], [9.355, 0.16, 6.825], [1.267, 4.969, 6.839], [10.402, 2.577, 6.749], [9.43, 6.233, 9.225], [3.481, 10.419, 6.04], [10.253, 1.352, 8.999], [1.838, 10.385, 9.795], [5.347, 6.385, 9.678], [2.72, 5.62, 6.518], [0.888, 1.932, 17.307], [8.47, 3.935, 10.14], [5.904, 1.816, 9.426], [2.728, 9.806, 14.528], [0.99, 2.151, 12.902], [7.583, 8.795, 6.24], [6.082, 9.27, 6.704], [7.248, 9.17, 11.953], [3.228, 6.424, 13.103], [9.231, 7.754, 9.837], [2.229, 6.995, 5.754], [10.095, 10.402, 11.126], [9.071, 9.065, 6.896], [2.196, 9.582, 5.469], [0.042, 0.979, 13.481], [1.453, 8.596, 7.794], [3.56, 4.339, 5.852], [4.525, 6.595, 12.167], [3.37, 10.364, 7.68], [0.027, 7.768, 10.84], [4.518, 7.212, 8.577], [3.714, 2.834, 6.538], [1.869, 8.793, 16.866], [8.629, 4.197, 12.783], [9.902, 10.194, 12.721], [7.646, 3.888, 11.529], [4.804, 0.185, 15.978], [0.587, 0.809, 10.253], [2.55, 2.128, 13.362], [3.457, 1.497, 5.609], [0.089, 9.52, 23.408], [3.593, 1.746, 23.616], [0.996, 3.508, 17.088], [3.606, 1.763, 20.5], [2.279, 5.662, 21.481], [7.092, 0.274, 24.997], [5.444, 3.162, 21.764], [7.088, 9.52, 23.41], [7.383, 7.205, 20.049], [8.802, 8.565, 21.839], [4.768, 5.649, 20.972], [5.34, 6.681, 25.428], [1.695, 4.974, 18.229], [3.591, 0.272, 24.996], [7.111, 2.51, 20.738], [7.086, 9.195, 21.016], [3.382, 7.266, 20.832], [1.84, 8.111, 23.893], [8.841, 2.864, 23.912], [8.839, 4.238, 25.382], [1.842, 1.424, 25.432], [6.102, 9.52, 17.217], [5.341, 8.111, 23.892], [0.172, 9.194, 21.243], [8.742, 0.43, 18.304], [8.975, 6.036, 19.433], [6.719, 5.993, 21.488], [3.575, 3.869, 21.142], [-0.038, 1.952, 20.587], [7.09, 5.53, 25.007], [3.59, 5.531, 25.007], [7.137, 9.542, 18.931], [8.84, 6.68, 25.428], [5.339, 9.485, 25.36], [7.248, 0.675, 16.952], [1.838, 4.238, 25.381], [5.342, 2.863, 23.913], [6.024, 2.87, 18.94], [3.377, 7.025, 14.589], [1.362, 0.502, 21.257], [0.09, 5.53, 25.006], [1.811, 8.122, 21.81], [3.588, 4.271, 23.428], [0.091, 0.274, 24.996], [6.752, 0.634, 20.965], [2.007, 1.194, 16.308], [5.607, 5.89, 15.179], [0.089, 4.272, 23.426], [5.34, 4.239, 25.381], [7.091, 4.273, 23.426], [8.118, 5.266, 17.738], [0.091, 1.749, 23.617], [8.843, 9.483, 25.361], [1.839, 6.68, 25.426], [1.479, 3.198, 21.653], [3.591, 6.994, 23.611], [0.089, 6.994, 23.609], [8.841, 8.11, 23.893], [5.28, 5.616, 17.756], [8.955, 2.76, 21.759], [1.842, 2.863, 23.913], [8.841, 1.423, 25.434], [7.09, 6.994, 23.61], [7.092, 1.748, 23.618], [8.745, 2.196, 19.276], [3.062, 4.132, 19.276], [0.411, 5.082, 21.625], [5.343, 1.423, 25.435], [1.842, 9.486, 25.361], [8.986, 5.751, 21.512], [9.554, 0.084, 20.241], [3.586, 9.519, 23.408], [9.984, 1.247, 16.947], [3.446, 0.1, 18.209], [3.789, 9.4, 20.523], [0.744, 8.149, 18.196], [4.408, 8.214, 16.841], [7.109, 8.436, 16.094], [4.296, 6.503, 16.176], [2.418, 6.987, 19.055], [7.285, 4.661, 19.987], [3.036, 10.182, 16.162], [1.377, 9.41, 19.43], [2.971, 4.8, 13.168], [7.563, 7.044, 14.504], [1.211, 1.621, 18.905], [4.546, 1.698, 11.667], [8.317, 10.052, 12.887], [4.329, 4.222, 11.067], [0.187, 6.454, 17.692], [2.832, 0.286, 19.919], [6.634, 3.519, 16.418], [0.102, 4.606, 19.686], [6.919, 1.739, 15.086], [6.552, 4.334, 17.993], [9.801, 9.104, 17.77], [-0.186, 7.564, 19.909], [3.893, 3.208, 12.64], [2.936, 5.436, 16.613], [5.601, 7.917, 21.735]]}, "run_times": ["melt and quench of 2 cells with the learned potential PET-MAD, 64 runs (172 atoms): 2,232 to 5,396 s each on 4 vCPUs (AMD EPYC, Intel Xeon).", "r²SCAN relaxation, 128 runs (172 atoms): 120 to 1,000 s each on 16 vCPUs (AMD EPYC, Intel Xeon).", "HSE06 single point, 4 runs (172 atoms): 479 to 562 s each on 16 vCPUs (AMD EPYC)."]}